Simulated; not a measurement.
{"formula": "Sc8P3NSe3", "space_group": "R-3m", "property": "electric field gradients and quadrupole couplings", "method": {"name": "r²SCAN", "program": "dft", "known_error": "In our tests on 74 crystals, 83 quadrupole couplings of various elements lay typically 10% from the measured ones, and within 25% four times in five, though small ones can be far off."}, "notes": ["The gradients are for atoms at rest. Vzz is the tensor's principal value of largest size. A coupling is the size of eQVzz/h, for the isotope's tabulated quadrupole moment Q (Stone, IAEA, INDC(NDS)-0833, 2021). A site's number counts its element's sites in the structure's order."], "caution": "Some of these results are doubtful; see the notes after them.", "values": {"sites": {"Sc1": {"Vzz_1e21_V_per_m2": 0.54, "asymmetry": 0.0, "Vzz_axis": "along c", "isotope": "45Sc", "quadrupole_coupling_size_MHz": 2.9, "highest_NQR_line_MHz": 0.621}, "Sc2": {"Vzz_1e21_V_per_m2": 1.04, "asymmetry": 0.17, "Vzz_axis": "at 21° to its shortest bond (to N)", "isotope": "45Sc", "quadrupole_coupling_size_MHz": 5.54, "highest_NQR_line_MHz": 1.18}, "P": {"Vzz_1e21_V_per_m2": -0.93, "asymmetry": 0.52}, "N": {"Vzz_1e21_V_per_m2": 0.16, "asymmetry": 0.0, "isotope": "14N", "quadrupole_coupling_size_MHz": 0.078, "highest_NQR_line_MHz": 0.059}, "Se": {"Vzz_1e21_V_per_m2": 3.19, "asymmetry": 0.2}}}, "structure": {"cell": {"a": 7.408, "c": 18.677}, "sites": [["Sc", "6c", 0, 0, 0.2412], ["Sc", "18h", 0.1496, 0.8504, 0.5687], ["P", "9d", 0.5, 0, 0.5], ["N", "3b", 0, 0, 0.5], ["Se", "9e", 0.5, 0, 0]], "relaxed_in": "r²SCAN", "starting_structure": "a calculated one from the Alexandria database"}, "ground_state": {"method": "r²SCAN", "program": "dft", "energy_above_hull_meV_per_atom": 114, "magnetic_order": "none"}, "notes_on_the_results": {"notes": ["At P, N and Se, a coarser mesh of k-points may change the gradient by up to a quarter, or by 0.04 × 10²¹ V/m² where it is small."]}, "run_times": {"this_property": ["r²SCAN single point with electric field gradients, 2 runs (15 atoms): 11 s (9×9×9 k-mesh) and 15 s (7×7×7 k-mesh) on 16 vCPUs (Intel Xeon)."]}}